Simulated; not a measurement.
{"formula": "Ba6Bi3As", "space_group": "P2_1/c", "property": "band gap", "method": {"name": "HSE06, without phonons or spin–orbit coupling, but for the values that name the coupling", "program": "dft", "known_error": "In our tests on 56 compounds of Tl, Pb or Bi, HSE06 without spin–orbit coupling missed the measured gap by 0.5 eV on average, and was usually too wide."}, "notes": ["The change that spin–orbit coupling makes to the gap is from HSE06 made self-consistent with it.", "In our tests on 16 gaps under 4 eV, HSE06 with the coupling was 0.2 eV narrower than measured on average, and it can be 1 eV narrower in an ionic crystal.", "The remaining notes are on the crystal's structure and ground state.", "The ground state's two gaps alone don't show whether spin–orbit coupling has inverted the bands."], "caution": "Some of these results are doubtful; see the notes after them.", "values": {"band_gap_eV": 0.96, "gap_type": "direct", "valence_top_at": "Γ", "conduction_bottom_at": "Γ", "least_direct_gap_eV": 0.96, "band_gap_with_spin_orbit_eV": 0.64, "gap_type_with_spin_orbit": "indirect, but nearly direct", "least_direct_gap_with_spin_orbit_eV": 0.65}, "structure": {"cell": {"a": 8.513, "b": 9.192, "c": 14.72, "beta": 125.18}, "sites": [["Ba", "4e", 0.1255, 0.1798, 0.4328], ["Ba", "4e", 0.2545, 0.6956, 0.4286], ["Ba", "4e", 0.4047, 0.0732, 0.2588], ["Bi", "2a", 0, 0, 0], ["Bi", "4e", 0.2207, 0.0816, 0.749], ["As", "2d", 0.5, 0, 0.5]], "relaxed_in": "r²SCAN+rVV10", "starting_structure": "a calculated one from the Alexandria database"}, "ground_state": {"method": "r²SCAN+rVV10", "program": "dft", "energy_above_hull_meV_per_atom": 62, "band_gap_eV": 0.8, "band_gap_with_spin_orbit_eV": 0.54, "magnetic_order": "none"}, "notes_on_the_results": {"notes": ["In so narrow a gap the coupling may have inverted the bands, which this calculation doesn't check."]}, "run_times": {"this_property": ["HSE06 single point with band energies, 2 runs (20 atoms): 28 s (8 k-points, bands at 5 k-points) and 46 s (12 k-points, bands at 7 k-points) on 32 vCPUs (AMD EPYC).", "HSE06+SOC single point with band energies (20 atoms, 12 k-points, bands at 1 k-point): 2.4 min on 32 vCPUs (AMD EPYC).", "Together these used 2.0 vCPU-hours."]}}